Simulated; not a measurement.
{"formula": "BaBi2O4", "space_group": "C2/m", "property": "point defect", "of": {"defect": "K on Ba's site"}, "method": {"name": "HSE06 supercell at one k-point, with the atoms held where r²SCAN+rVV10 left them after a search in PBEsol, and corrected for its size", "program": "VASP 6.6.1, with our DFT code for the band gap and the permittivities, and pydefect 0.10.1 for the correction", "known_error": "Only two deep acceptors' levels were checked, which were 0.06 and 0.13 eV deeper than measured; it binds localised holes less deeply than our study in r²SCAN, by up to 2 eV in the widest gaps."}, "notes": ["Charges from +1 to −1 were calculated, in a supercell of 56 atoms whose images lie 10.7 Å apart. There, at one mean-value k-point, away from Γ, VASP relaxed ten defect structures with PBEsol, and then, with r²SCAN+rVV10, the best at each charge that the defect held. A relaxation stops, often at its first step in the second functional, once it is predicted to gain under 4 meV more in the first or 8 meV in the second, and that gain is counted. One that runs out of steps may have up to 50 meV left. The size correction (after Kumagai and Oba) uses a static permittivity of 9 to 38 by axis.", "Only the nearest neighbours are listed, so longer bonds may be left out.", "In such a compound of Bi, HSE06's gap may be too wide as well as too narrow, and the levels' depths err with it.", "The remaining notes are on the crystal's structure and ground state.", "Without spin–orbit coupling, a wide gap in r²SCAN+rVV10 of an oxide of Bi is typically within about 10% of the measured edge of absorption.", "With spin–orbit coupling a gap in r²SCAN+rVV10 is usually too narrow, so it needn't be nearer the real one than the gap without."], "caution": "The crystal's structure or ground state is in some doubt; see the notes after the results.", "structure": {"cell": {"a": 19.614, "b": 4.425, "c": 6.076, "beta": 91.65}, "sites": [["Ba", "4i", 0.232, 0, 0.2672], ["Bi", "4i", 0.0993, 0, 0.8142], ["Bi", "4i", 0.4296, 0, 0.736], ["O", "4i", 0.0843, 0, 0.165], ["O", "4i", 0.2022, 0, 0.8403], ["O", "4i", 0.3367, 0, 0.5785], ["O", "4i", 0.4033, 0, 0.0739]], "relaxed_in": "r²SCAN+rVV10", "starting_structure": "a calculated one, made by putting other elements into a structure from the Materials Project or the Crystallography Open Database and relaxing it with the learned potential PET-OMat"}, "values": {"host_band_gap_eV": 3.72, "stable_charges": [0, -1], "further_charges_may_be_stable": true, "transition_levels": [{"charges": "0/-1", "above_valence_band_eV": 0.54, "below_conduction_band_eV": 3.18}]}, "ground_state": {"method": "r²SCAN+rVV10", "program": "our DFT code", "energy_above_hull_meV_per_atom": 0, "magnetic_order": "none"}, "notes_on_the_results": {"notes": ["VASP then ran HSE06 on two of the defect's structures and on the perfect cell, with the atoms held. Those are the states that were stable in r²SCAN or might become so, and the hybrid hasn't tested any other charge. The valence-band top is the perfect cell's highest level, moved by r²SCAN's step from its k-point to the true top, and the gap of 3.7 eV is HSE06's by our DFT code. These values leave out spin–orbit coupling, which narrows the ground state's gap by 0.16 eV.", "As the Fermi level rises through the gap, the defect's charge goes from 0 to −1. (0/−1) lies 0.54 eV above the valence-band top and 3.18 eV below the conduction-band bottom. No positive state was found to be stable in the gap (but no starting structure put a second hole into the first one's distortion).", "Counting from the valence-band top, the study from r²SCAN+rVV10's energies, in the same gap, has (0/−1) at 0.74 eV. That study's energy at a charge of 0 isn't plain r²SCAN's, whose self-interaction tends to spread a carrier. The trapped hole's energy is taken from its orbital, as calculated in the same structure without that carrier.", "At a charge of −1, it has 7 O at 2.69 to 2.96 Å, where Ba had 7 O at 2.64 to 2.95 Å. At a charge of 0, with one unpaired electron and 57% of the atoms' spin on two O, it has 7 O at 2.69 to 3.04 Å, where Ba had 7 O at 2.64 to 2.95 Å.", "With self-interaction taken out, the study in r²SCAN traps a hole 0.74 eV from the valence-band top, at a charge of 0. Methods can differ by half an eV or more on such a carrier, even on one structure.", "The remaining notes are on the crystal's structure and ground state.", "The crystal's relaxation moved far from the starting structure."]}, "run_times": {"this_property": ["Our DFT code, r²SCAN single point (14 atoms, 36 k-points): 8 s on 4 vCPUs (AMD EPYC 9R45).", "Our DFT code, r²SCAN single point (14 atoms, 144 k-points): 12 s on 16 vCPUs (AMD EPYC).", "Our DFT code, r²SCAN single point with band energies, 4 runs (14 atoms): from 13 s (100 k-points, bands at 4 k-points) to 29 s (36 k-points, bands at 90 k-points) on 4 vCPUs (Intel Xeon), summing to 86 s.", "Our DFT code, HSE06 single point with band energies (14 atoms, 25 k-points, bands at 6 k-points): 93 s on 16 vCPUs (AMD EPYC).", "Our DFT code, r²SCAN DFPT Γ-point phonons, permittivity and Born charges with their ground state (14 atoms, 36 k-points, further k-points of its own for the field's response): 1.7 min on 4 vCPUs (Intel Xeon 6975P-C).", "pydefect, finite-size charge corrections, 18 runs: 2 to 4 s each on 4 vCPUs (AMD EPYC), summing to 52 s.", "Its runs, timed or not, include those on the perfect crystal, and the semilocal search for the defect's structures."]}}